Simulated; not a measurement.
{"formula": "BaMn2Sb2", "space_group": "I4/mmm", "property": "phonon spectrum", "method": {"name": "harmonic phonons by finite displacements in r²SCAN+rVV10", "program": "The DFT code for the forces and phonopy 4.13 for the interpolation, with our own scripts for the force constants and sums", "known_error": "In our tests of r²SCAN on magnetic insulators, mostly with a U, the highest optical frequency at Γ, without any longitudinal shift, was typically 1% from the measured one and at worst 35% (17 crystals), and the entropy, which lacks the spins' part, up to 22% too low (4)."}, "notes": ["The force constants are from frozen waves at 4 distinct wavevectors, on a superlattice that is at least 8 Å across.", "The LO–TO splitting is from Born charges and ε∞ found by perturbation theory with PBEsol+U, on the crystal as relaxed in PBEsol+U, with a U of 3.9 eV on Mn, so the longitudinal modes and the highest frequency are less sure than the rest.", "The optical frequencies at Γ are without the shift of the longitudinal modes.", "On a superlattice under 10 Å across the displacements may be off by 5% or more, since it has few of the long waves on which they rest.", "The sums over the modes are given whether or not the crystal survives to each temperature, and leave out anharmonicity, thermal expansion and the spins' part.", "An instability between the calculated wavevectors could be missed, as could a weak one to a uniform strain.", "The Debye temperature is that of a Debye spectrum with the same mean frequency, and can lie far from the usual one, which rests on the sound waves.", "The dispersion's lines are in the reciprocal axes of the conventional cell, and run from Γ up to the wave that doubles the primitive cell. A point with * is interpolated, which is least sure for the lowest branches, and can make a real mode imaginary. At ζ = 0 the longitudinal modes have their shift for that direction. On a superlattice under 10 Å across, a low mode with * can be off by half or more, as one was in our test of HfVGe.", "Wavevectors q are in the reciprocal axes of the conventional cell.", "The values leave out spin–orbit coupling.", "The remaining notes are on the crystal's structure and ground state.", "Without a U, the gap in r²SCAN+rVV10 of a compound with moments on an open d shell can be several times too narrow.", "r²SCAN+rVV10 can choose the wrong magnetic order, or give one to a crystal that really has none."], "values": {"has_imaginary_modes": false, "highest_frequency_cm-1": 214, "optical_frequencies_at_gamma_cm-1": [70, 70, 77, 80, 80, 136, 156, 184, 184, 189, 189, 209], "highest_longitudinal_frequency_at_gamma_cm-1": 212, "frequencies_at_zone_boundary_cm-1": {"q = (0, 0, 1)": [37, 37, 48, 48, 68, 74, 86, 86, 131, 158, 184, 184, 189, 189, 214], "q = (1/2, 0, 1/2)": [49, 55, 63, 64, 65, 68, 94, 118, 124, 171, 171, 185, 185, 198, 202], "q = (1/2, 1/2, 0)": [54, 65, 67, 78, 79, 86, 90, 128, 129, 151, 152, 185, 185, 202, 209]}, "dispersion_cm-1": {"(ζ, 0, 0)": {"ζ = 0": [0, 0, 0, 70, 77, 80, 80, 82, 136, 156, 184, 189, 189, 202, 209], "ζ = 1/4*": [36, 36, 62, 66, 67, 76, 79, 97, 136, 157, 184, 185, 187, 201, 204], "ζ = 1/2*": [48, 55, 63, 64, 66, 68, 95, 117, 124, 170, 172, 184, 185, 199, 201], "ζ = 3/4*": [41, 47, 50, 50, 77, 81, 88, 100, 125, 157, 184, 186, 187, 193, 208], "ζ = 1": [37, 37, 48, 48, 68, 74, 86, 86, 131, 158, 184, 184, 189, 189, 214]}, "(ζ, ζ, 0)": {"ζ = 0": [0, 0, 0, 70, 77, 80, 80, 82, 136, 156, 184, 189, 189, 202, 209], "ζ = 1/8*": [26, 29, 45, 69, 72, 78, 85, 85, 136, 153, 185, 185, 190, 201, 206], "ζ = 1/4*": [47, 51, 58, 71, 78, 81, 87, 100, 133, 150, 175, 187, 191, 201, 202], "ζ = 3/8*": [52, 62, 62, 72, 83, 83, 96, 117, 128, 150, 161, 186, 187, 201, 207], "ζ = 1/2": [54, 65, 67, 78, 79, 86, 90, 128, 129, 151, 152, 185, 185, 202, 209]}, "(0, 0, ζ)": {"ζ = 0": [0, 0, 0, 70, 70, 80, 80, 100, 136, 156, 184, 184, 189, 189, 212], "ζ = 1/4*": [11, 11, 19, 66, 66, 82, 82, 98, 135, 156, 184, 184, 189, 189, 213], "ζ = 1/2*": [21, 21, 38, 60, 60, 84, 84, 93, 133, 157, 184, 184, 189, 189, 213], "ζ = 3/4*": [31, 31, 53, 53, 55, 84, 86, 86, 131, 158, 184, 184, 189, 189, 214], "ζ = 1": [37, 37, 48, 48, 68, 74, 86, 86, 131, 158, 184, 184, 189, 189, 214]}}, "density_of_states": {"bin_width_cm-1": 20, "percent_of_modes": [0, 2, 14, 21, 11, 4, 7, 6, 5, 20, 8]}, "mean_frequency_cm-1": 120, "mean_frequency_by_element_cm-1": {"Ba": 68, "Mn": 157, "Sb": 110}, "debye_temperature_of_the_mean_frequency_K": 231, "widest_gap_cm-1": 13, "branch_groups": [{"branches": 9, "range_cm-1": [0, 136], "kinetic_energy_percent": {"Sb": 51, "Ba": 33, "Mn": 16}}, {"branches": 6, "range_cm-1": [149, 214], "kinetic_energy_percent": {"Mn": 76, "Sb": 24}}], "zero_point_energy_meV_per_atom": 22.4, "vibrational_free_energy_meV_per_atom": {"50 K": 21, "100 K": 15, "200 K": -12, "298 K": -51, "600 K": -212, "1000 K": -487}, "vibrational_entropy_J_per_K_mol_atoms": {"50 K": 7.1, "100 K": 17.8, "200 K": 32.7, "298 K": 42.2, "600 K": 59.3, "1000 K": 72.0}, "isochoric_heat_capacity_J_per_K_mol_atoms": {"50 K": 11.5, "100 K": 19.1, "200 K": 23.2, "298 K": 24.1, "600 K": 24.7, "1000 K": 24.9}, "isochoric_specific_heat_at_298_K_J_per_g_K": 0.246, "mean_on_site_force_constant_N_per_m": {"Ba": 41, "Mn": 88, "Sb": 106}, "rms_displacement_along_one_axis_at_298_K_Å": {"Ba": 0.123, "Mn": 0.11, "Sb": 0.104}, "rms_displacement_along_one_axis_at_0_K_Å": {"Ba": 0.044, "Mn": 0.049, "Sb": 0.04}, "rms_displacement_by_axis_at_298_K_Å": {"Ba": {"c": 0.139, "perpendicular to c": 0.115}, "Mn": {"c": 0.117, "perpendicular to c": 0.107}, "Sb": {"c": 0.104, "perpendicular to c": 0.104}}}, "measured": ["The measured heat capacity is 25.4 J/(K·mol of atoms), at 300 K, by calorimetry (Zhang et al., arXiv:1901.01320, 2019).", "A measured heat capacity is at constant pressure, and so tends to lie above one at constant volume. It also includes any share of the spins and of the conduction electrons.", "Measured: Debye temperature 207 K (tetragonal ThCr2Si2-type, calorimetric, PPMS calorimetry).", "Measured: Debye temperature 202 K (tetragonal ThCr2Si2-type, calorimetric, heat capacity).", "Measured: heat capacity 127 J/(mol K) (tetragonal ThCr2Si2-type, 300 K, PPMS calorimetry).", "Measured: heat capacity 127 J/(mol K), or 25.4 J/(K·mol of atoms) (tetragonal ThCr2Si2-type, 300 K, PPMS calorimetry)."], "structure": {"cell": {"a": 4.396, "c": 14.269}, "sites": [["Ba", "2a", 0, 0, 0], ["Mn", "4d", 0, 0.5, 0.25], ["Sb", "4e", 0, 0, 0.3643]], "relaxed_in": "r²SCAN+rVV10", "starting_structure": "a calculated one from the Materials Project"}, "ground_state": {"method": "r²SCAN+rVV10", "program": "dft", "energy_above_hull_meV_per_atom": 0, "magnetic_order": "antiferromagnetic"}, "notes_on_the_results": {"notes": ["The zone's boundary is listed only where a wave doubles the cell. The softest mode there has 66% of its kinetic energy on Sb and 34% on Mn, and moves the atoms mostly perpendicular to c.", "The forces are those of its calculated antiferromagnetic order at 0 K."]}, "run_times": {"this_property": ["r²SCAN+rVV10 single point (5 atoms, 512 k-points, spin-polarised): 37 s on 4 vCPUs (AMD EPYC).", "r²SCAN+rVV10 single point, 17 runs (spin-polarised): from 26 s (5 atoms, 512 k-points) to 65 s (10 atoms, 256 k-points) on 16 vCPUs, summing to 14 min.", "PBEsol+U single point, 5 runs (5 atoms, spin-polarised): from 7 s (36 k-points, light settings) to 16 s (288 k-points) on 4 vCPUs (AMD EPYC), summing to 47 s.", "PBEsol+U search for the lowest filling of the orbitals, 2 runs (5 atoms, 25 k-points, spin-polarised, light settings): 4 to 6 s each on 4 vCPUs (AMD EPYC).", "PBEsol+U relaxation (5 atoms, 147 k-points, spin-polarised, 6 steps): 24 s on 4 vCPUs (AMD EPYC).", "PBEsol+U single point with band energies, 3 runs (5 atoms, 288 k-points, spin-polarised): from 14 s (bands at 10 k-points) to 30 s (bands at 87 k-points) on 4 vCPUs (AMD EPYC), summing to 61 s.", "PBEsol+U DFPT permittivity and Born charges with their ground state (5 atoms, 288 k-points, 1,568-point k-mesh for the field's response in a reduced basis, 4,000-point k-mesh for the sum of the electric susceptibility, spin-polarised): 4.7 min on 16 vCPUs (AMD EPYC).", "phonopy, phonon spectrum and thermal properties from given force constants (5 atoms): 2 s on 4 vCPUs (AMD EPYC).", "phonopy, phonon density of states from given force constants (5 atoms): 2 s on 4 vCPUs (AMD EPYC).", "phonopy, phonon dispersion from given force constants (5 atoms): 2 s on 4 vCPUs (AMD EPYC).", "Together these used 5.2 vCPU-hours."]}}